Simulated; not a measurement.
{"formula": "Sr3(AsO4)2", "space_group": "P2_1/c", "property": "Bader charges", "method": {"name": "r²SCAN, with Bader's analysis of the density", "program": "our DFT code", "known_error": "In our tests on over 100 crystals, our DFT code's and VASP's mean charges of an element differed by 0.01 e in the median, and by about 0.3 e at most, in perchlorates, where our DFT code's match a calculation with all the electrons."}, "notes": ["A Bader charge is not an oxidation state: in a salt it's usually smaller, and in an alloy it also counts how the atoms share the space.", "Our own script averages the atoms' charges, and gives any maximum of the density on a bond between two like atoms of a non-metal or metalloid to those atoms.", "The remaining notes are on the crystal's structure and ground state.", "The gap in r²SCAN is typically 20 to 30% too narrow, by our tests."], "caution": "The crystal's structure or ground state is in some doubt; see the notes after the results.", "structure": {"cell": {"a": 5.924, "b": 10.481, "c": 9.447, "beta": 128.99}, "sites": [["Sr", "2a", 0, 0, 0], ["Sr", "4e", 0.161, 0.141, 0.6776], ["As", "4e", 0.3178, 0.6918, 0.3196], ["O", "4e", 0.0825, 0.5918, 0.1457], ["O", "4e", 0.2057, 0.6548, 0.7689], ["O", "4e", 0.3323, 0.6494, 0.499], ["O", "4e", 0.3537, 0.1737, 0.1264]], "relaxed_in": "r²SCAN", "starting_structure": "a calculated one from the Alexandria database"}, "values": {"mean_charges_e": {"Sr": 1.68, "As": 2.8, "O": -1.33}, "mean_basin_volumes_Å3": {"Sr": 18.5, "As": 7.9, "O": 18.4}}, "ground_state": {"method": "r²SCAN", "program": "our DFT code", "energy_above_hull_meV_per_atom": 73, "magnetic_order": "none"}, "notes_on_the_results": {"notes": ["The basins leave out 4% of the cell, where the density is under 0.001 electrons per bohr³.", "The remaining notes are on the crystal's structure and ground state.", "The crystal's relaxation moved far from the starting structure.", "The crystal lies 73 meV per atom above another structure of this formula, one from the Materials Project in space group R-3m."]}, "run_times": {"this_property": ["Our DFT code, r²SCAN single point with Bader charges (26 atoms, 80 k-points): 15 s on 16 vCPUs (AMD EPYC)."]}}